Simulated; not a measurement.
{"formula": "VFePt6", "space_group": "P4/mmm", "property": "relaxed structure and formation energy", "method": {"name": "r²SCAN", "program": "our DFT code", "known_error": "On magnetic metals in our tests, it missed measured formation enthalpies by 0.08 eV per atom and volumes by 2% on average. Its competing phases and elements may have used any of our builds. Put on one zero, their energies agreed within 0.13 meV per atom in nine of ten, but about one magnetic run in fifty ended in another state."}, "notes": ["A learned potential took the relaxation's first steps, and DFT finished it. No distortion of lower symmetry was looked for, except any that an order of spins or orbitals brings, so the crystal may be unstable against one.", "The values with spin–orbit coupling rest on a further run, with no atom moved and the spins started along c. All the others leave it out. In our tests on six compounds, our DFT code and VASP differed by 0.01 eV per atom on average in the coupling's effect on the formation energy.", "The hull is built from a list of measured and predicted phases of these elements, in the same method. Most of those were relaxed by a learned potential and then loosely by DFT, which in a few left the potential's cell as it was.", "In our tests the cohesive energies of 22 transition metals missed by 0.4 eV per atom on average, and a compound carries its elements' errors in proportion.", "The states at the Fermi level are averaged over about 0.1 eV.", "A label such as Pt1 counts that element's sites, in the structure's order.", "The formation energy is relative to bcc V, ferromagnetic bcc Fe and fcc Pt.", "Our list of phases has no other structure of this formula, so none was compared.", "r²SCAN puts the magnetic metals Cr, Fe and Co too low in energy beside many of their compounds, so one that has been made can seem unstable, most of all where that element is among its competing phases. In our tests, the formation energies of CoSb, Co₂P, Zr₂Co, HfCo₂, FeGe, FeSi and Cr₃Si lay about 0.1 to 0.2 eV per atom above measured ones, but those of Pt's alloys with Cr or Fe (CrPt₃, FePt, FePt₃ and Fe₃Pt) lay about as far below.", "r²SCAN can give a metal moments that are too large, or that the real one lacks, and can choose the wrong order."], "structure": {"cell": {"a": 3.89, "c": 7.784}, "sites": [["V", "1a", 0, 0, 0], ["Fe", "1b", 0, 0, 0.5], ["Pt", "1c", 0.5, 0.5, 0], ["Pt", "1d", 0.5, 0.5, 0.5], ["Pt", "4i", 0, 0.5, 0.2491]], "relaxed_in": "r²SCAN", "before_relaxation": {"source": "a calculated one from the Alexandria database", "space_group": "P4/mmm", "cell": {"a": 3.918, "c": 7.827}, "sites": [["V", "1a", 0, 0, 0], ["Fe", "1b", 0, 0, 0.5], ["Pt", "1c", 0.5, 0.5, 0], ["Pt", "1d", 0.5, 0.5, 0.5], ["Pt", "4i", 0, 0.5, 0.2477]]}}, "values": {"formation_energy_eV_per_atom": -0.421, "energy_above_hull_meV_per_atom": 0, "cohesive_energy_eV_per_atom": 5.85, "band_gap_eV": 0.0, "states_at_fermi_level_per_eV_per_atom": 0.71, "unenhanced_sommerfeld_coefficient_mJ_per_K2_per_mol_of_atoms": 1.67, "density_g_per_cm3": 18.0, "volume_Å3_per_atom": 14.73, "magnetic_order": "ferromagnetic", "kind_of_order_is_decided_in_this_method": true, "net_moment_μB_per_formula_unit": 6.16, "formation_energy_with_spin_orbit_eV_per_atom": -0.404, "band_gap_with_spin_orbit_eV": 0.0, "states_at_fermi_level_with_spin_orbit_per_eV_per_atom": 0.72, "dimensions_of_bonding": 3, "is_polar": false, "nearest_neighbours_Å": {"Fe–Pt": 2.75, "Pt–Pt": 2.75, "V–Pt": 2.75}, "neighbours": {"V": "12 Pt at 2.75 Å [cuboctahedron]", "Fe": "12 Pt (4 at 2.75 and 8 at 2.76 Å) [cuboctahedron]", "Pt1": "8 Pt at 2.75 Å and 4 V at 2.75 Å [cuboctahedron]", "Pt2": "4 Fe at 2.75 Å and 8 Pt at 2.76 Å [cuboctahedron]", "Pt3": "2 V at 2.75 Å, 8 Pt (6 at 2.75 and 2 at 2.76 Å) and 2 Fe at 2.76 Å [cuboctahedron]"}, "shortest_distances_of_other_pairs_Å": {"V–V": 3.89, "Fe–Fe": 3.89, "V–Fe": 3.89}, "lowest_mixture_of_other_formulas": [{"formula": "FePt3", "space_group": "Pm-3m", "share_of_atoms": 0.5, "formation_energy_eV_per_atom": -0.297, "structure_is_from": "the Materials Project"}, {"formula": "VPt3", "space_group": "Pm-3m", "share_of_atoms": 0.5, "formation_energy_eV_per_atom": -0.524, "structure_is_from": "the Materials Project"}], "energy_above_that_mixture_meV_per_atom": -10}, "run_times": {"relaxation_and_ground_state": ["The learned potential PET-OMat, first guess at the structure, which DFT may not use (8 atoms): 8 s on 4 vCPUs (AMD EPYC).", "Our DFT code, r²SCAN single point, 13 runs: from 9 s (8 atoms, 72 k-points, spin-polarised) to 61 s (16 atoms, 196 k-points, spin-polarised, light settings) on 4 vCPUs (AMD EPYC), summing to 6.0 min.", "Our DFT code, r²SCAN single point, 5 runs (spin-polarised): from 20 s (16 atoms, 192 k-points, light settings) to 29 s (16 atoms, 250 k-points, light settings) on 16 vCPUs (AMD EPYC), summing to 1.9 min.", "Our DFT code, r²SCAN relaxation, 3 runs (spin-polarised, 4 steps): from 11 s (8 atoms, 300 k-points) to 21 s (16 atoms, 196 k-points) on 16 vCPUs (AMD EPYC), summing to 48 s.", "Our DFT code, r²SCAN single point with band energies (8 atoms, 784 k-points, bands at 175 k-points, spin-polarised): 18 s on 16 vCPUs (AMD EPYC).", "Our DFT code, r²SCAN single point with density of states (8 atoms, 144 k-points, 1,152-point k-mesh for the density of states, spin-polarised): 26 s on 4 vCPUs (AMD EPYC).", "Our DFT code, r²SCAN+SOC single point with density of states (8 atoms, 144 k-points, 1,152-point k-mesh for the density of states): 26 s on 16 vCPUs (AMD EPYC).", "Together these used 82 vCPU-minutes."]}}